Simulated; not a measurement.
{"formula": "In15Bi4Sb", "space_group": "P4/mmm", "property": "Mössbauer parameters", "of": {"nucleus": "121Sb"}, "method": {"name": "r²SCAN+rVV10", "program": "dft", "known_error": "In our tests its isomer shifts missed 16 measured ones by 0.5 mm/s on average, and its quadrupole couplings missed 83 measured ones of various elements, three of them Sb's, by 10% in the median."}, "notes": ["The parameters are for atoms at rest. Velocities are for the γ ray of 37.13 keV. The coupling is eQVzz, for the ground level's tabulated quadrupole moment Q of −543 mb (Stone, IAEA, INDC(NDS)-0833, 2021).", "The isomer shift is against InSb, from the density at the nucleus by a straight line that is fitted to the measured shifts of 16 sites. In our tests that line put InSb itself at +0.47 mm/s, and not at zero. How well it ranks similar crystals hasn't been tested.", "Spin–orbit coupling is left out, which can move the gradients at and beside In, Bi and Sb. In our tests it moved some heavy elements' by next to nothing, and Bi's in Bi₂Se₃ by over half."], "caution": "Some of these results are doubtful; see the notes after them.", "structure": {"cell": {"a": 4.657, "c": 25.312}, "sites": [["In", "1a", 0, 0, 0], ["In", "2e", 0, 0.5, 0.5], ["In", "2g", 0, 0, 0.1977], ["In", "2g", 0, 0, 0.3991], ["In", "4i", 0, 0.5, 0.0968], ["In", "4i", 0, 0.5, 0.2987], ["Bi", "2h", 0.5, 0.5, 0.1983], ["Bi", "2h", 0.5, 0.5, 0.3994], ["Sb", "1c", 0.5, 0.5, 0]], "relaxed_in": "r²SCAN+rVV10", "starting_structure": "a calculated one from the Alexandria database"}, "values": {"sites": {"Sb": {"isomer_shift_mm_per_s": -2.85, "quadrupole_coupling_mm_per_s": -0.77}}}, "ground_state": {"method": "r²SCAN+rVV10", "program": "dft", "energy_above_hull_meV_per_atom": 77, "magnetic_order": "none"}, "notes_on_the_results": {"notes": ["At Sb, a coarser mesh of k-points changes the quadrupole coupling by 0.34 mm/s.", "So its gradient, in 10²¹ V/m², isn't given as a value: Vzz = +1.77 along c and η = 0.", "By Löwdin's projections, Sb's valence shell holds 1.70 s and 3.15 p electrons, of which the p orbital along the axis of Vzz holds 1.04 electrons, and the two across it 1.06 each on average. These counts move charge from anions to cations, so they compare only between sites with like neighbours, and to about 0.03 electron. In our tests an imbalance of under 0.2 electron followed the gradient poorly. In a few test crystals an s electron was worth about −19 mm/s of shift, and a p electron +1.", "The remaining notes are on the crystal's structure and ground state.", "Started from a learned potential's guess instead, DFT relaxes the crystal into another form, with space group P4/mmm and 27.34 Å³ per atom, which is 6 meV per atom lower, and which the energy above the hull doesn't count."]}, "run_times": {"this_property": ["r²SCAN+rVV10 single point with electric field gradients, 2 runs (20 atoms): 11 s (162 k-points) and 44 s (392 k-points) on 16 vCPUs.", "r²SCAN+rVV10 single point (20 atoms, 392 k-points): 26 s on 16 vCPUs (AMD EPYC).", "Together these used 22 vCPU-minutes."]}}